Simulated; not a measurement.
{"material": "SrTiO₃/AgSbO₃ on SrTiO₃(001)", "family": "junctions of perovskite oxides", "design": {"substrate": "SrTiO3", "face": "001", "first": "SrTiO3", "second": "AgSbO3"}, "junction": "SrTiO₃/AgSbO₃ on SrTiO₃(001)", "structure": "perovskite", "substrate": "SrTiO₃", "face": "(001)", "method": {"program": "dft", "version": "0.2.0 for most permittivities and relaxations of superlattices", "settings": "PAW at 520 eV. Each layer is relaxed in r²SCAN as a strained bulk crystal. Its band edges are those of a dielectric-dependent hybrid, which is PBE0 with its share of exact exchange set once to the inverse of the layer's electronic permittivity in r²SCAN. r²SCAN adds the shifts from a finer k-mesh and from spin–orbit coupling. The potentials at the atoms of an r²SCAN superlattice line up the two layers, whose middles are held while the interfaces relax, and the barriers are the mean of its two interfaces'."}, "check_against_measurements": {"summary": "The barrier for holes was compared with five measured junctions (Schafranek et al., 2011; Treske et al., 2015; Baniecki et al., 2017; Kim et al., 2019; Hoffmann et al., 2026), which are too few for a verdict. Two of the five are photoemission values that their authors think 0.3 and 0.4 eV too small, and two more junctions were left out since laboratories disagree. Its mean error was 0.58 eV in a value, more than the measured values' mean size of 0.34 eV, and 0.43 eV in a change between two junctions, which beats predicting no change (0.73 eV) only through one of the five. Two barriers calculated as 1.1 eV were measured as 0.16 and 0.30 eV, and one calculated as −0.54 eV as 0.15 eV. HSE06, which hadn't been chosen beforehand, did better on the same five, with 0.37 eV in a value and 0.16 eV in a change. The barrier for electrons did worse than predicting no change, with a mean error of 1.2 eV on six junctions, whose values were derived from valence offsets and gaps, or from tunnelling fits that their authors call underestimates (Kim et al., 2017 and 2019; Cho et al., 2021). Alloys and the gaps are unchecked.", "properties": {"barrier for holes": {"bar": "missed, with too few cases, an error in a change of 0.43 eV, against a bar of 0.35 and 0.73 for predicting no change, and an error in a value of 0.58 eV, against a bar of 0.17", "least_change_taken_as_resolved": "0.75 eV"}}, "failed": {"barrier for electrons": "an error in a change of 0.83 eV, against a bar of 0.13 and 0.27 for predicting no change"}}, "warnings": "An alloy is one small ordered cell, the interfaces are undoped, and the atoms don't vibrate. Whether a layer could be grown, or would relax its strain, separate or take another structure, is untested. Each bulk layer keeps a centre of inversion, so a ferroelectric is calculated unpolarised. The superlattice's free planes can polarise. In five junctions with a titanate, barring their moves in the plane changed the r²SCAN line-up by up to 0.05 eV. Relaxed in the DFT code's r²SCAN, eleven alloys' lattice constants lay from 0.1% below to 0.8% above the interpolated ones, so an alloy's strains can be out by that much. Two B cations in equal amounts are in rock-salt order, whose gap may be far from a random alloy's. The layers share an AO plane at one interface and a BO₂ plane at the other, and the barriers are the mean of the two. Those planes leave no charge even where the cations' valences differ, so any electron gas is left out.", "definitions": "The barrier for electrons is the second layer's conduction edge less the first's, and that for holes is the first's valence edge less the second's. Of the four methods, the last is the result, and the only one that the check against measurements speaks of. The substrate only sets the lattice in the plane. Strain is positive under tension, against a lattice that in an alloy is interpolated linearly between calculated ones.", "barriers_from_the_first_layer_into_the_second_eV": {"r²SCAN": {"electrons": -1.738, "holes": -0.379}, "HSE06": {"electrons": -2.204, "holes": -0.133}, "dielectric-dependent hybrid": {"electrons": -2.125, "holes": -0.277}, "that hybrid with spin–orbit coupling": {"electrons": -2.108, "holes": -0.339}}, "calculated_alignment": "straddling (type I)", "layers": [{"material": "SrTiO₃", "is_an_ordered_model_of_an_alloy": false, "strains_along_the_cell_vectors_in_the_plane_percent": [0.0, 0.0], "principal_strains_in_the_plane_percent": [0.0, 0.0], "strain_along_the_growth_percent": -0.07, "mean_bonds_A": {"Ti–O": 1.955}, "mean_B_O_B_angles_degrees": {"in the plane": 174.8, "across the plane": 172.7}, "electronic_permittivity_r2scan": 5.65, "share_of_exact_exchange": 0.177, "orbitals_of_the_edges_r2scan": {"valence": {"O 2p": 0.995, "Ti 3d": 0.005}, "conduction": {"Ti 3d": 1.0}}, "gap_eV": {"r²SCAN": 2.306, "HSE06": 3.384, "dielectric-dependent hybrid": 3.457, "that hybrid with spin–orbit coupling": 3.447}, "structure_before_relaxing_A": {"symbols": ["O", "O", "O", "O", "O", "O", "O", "O", "O", "O", "O", "O", "Ti", "Ti", "Ti", "Ti", "Sr", "Sr", "Sr", "Sr"], "cell": [[5.524, 0.0, 0.0], [0.0, 5.524, 0.0], [0.0, 0.0, 7.812]], "positions": [[1.2429, 1.5191, -0.195303], [4.0049, 1.2429, 0.195303], [1.5191, 4.2811, -0.195303], [4.2811, 4.0049, 0.195303], [0.276196, 0.0, 1.953], [2.485804, 2.762, 1.953], [1.2429, 1.5191, 4.101303], [4.0049, 1.2429, 3.710697], [1.5191, 4.2811, 4.101303], [4.2811, 4.0049, 3.710697], [-0.276196, 0.0, 5.859], [3.038196, 2.762, 5.859], [0.0, 0.0, 0.0], [2.762, 2.762, 0.0], [0.0, 0.0, 3.906], [2.762, 2.762, 3.906], [2.762, 0.0, 1.953], [0.0, 2.762, 1.953], [2.762, 0.0, 5.859], [0.0, 2.762, 5.859]]}, "structure_after_relaxing_A": {"symbols": ["O", "O", "O", "O", "O", "O", "O", "O", "O", "O", "O", "O", "Ti", "Ti", "Ti", "Ti", "Sr", "Sr", "Sr", "Sr"], "cell": [[5.524, 0.0, 0.0], [0.0, 5.524, 0.0], [0.0, 0.0, 7.806598]], "positions": [[1.380011, 1.382032, 7.718395], [4.142011, 1.379968, 0.088204], [1.381989, 4.144032, 7.718395], [4.143989, 4.141968, 0.088204], [0.123908, 0.000296, 1.95165], [2.638092, 2.762296, 1.95165], [1.380011, 1.382032, 3.991503], [4.142011, 1.379968, 3.815095], [1.381989, 4.144032, 3.991503], [4.143989, 4.141968, 3.815095], [5.400092, -0.000296, 5.854949], [2.885908, 2.761704, 5.854949], [0.0, -0.0, -0.0], [2.762, 2.762, -0.0], [0.0, -0.0, 3.903299], [2.762, 2.762, 3.903299], [2.764419, -0.000317, 1.95165], [-0.002419, 2.761683, 1.95165], [2.759581, 0.000317, 5.854949], [0.002419, 2.762317, 5.854949]]}}, {"material": "AgSbO₃", "is_an_ordered_model_of_an_alloy": false, "strains_along_the_cell_vectors_in_the_plane_percent": [0.05, 0.05], "principal_strains_in_the_plane_percent": [0.05, 0.05], "strain_along_the_growth_percent": -0.03, "mean_bonds_A": {"Sb–O": 1.999}, "mean_B_O_B_angles_degrees": {"in the plane": 155.3, "across the plane": 155.1}, "electronic_permittivity_r2scan": 6.03, "share_of_exact_exchange": 0.166, "orbitals_of_the_edges_r2scan": {"valence": {"O 2s": 0.007, "O 2p": 0.339, "Sb 5p": 0.006, "Ag 4d": 0.645}, "conduction": {"O 2s": 0.174, "O 2p": 0.365, "Sb 5s": 0.211, "Ag 5s": 0.159, "Ag 4d": 0.089}}, "gap_eV": {"r²SCAN": 0.189, "HSE06": 1.047, "dielectric-dependent hybrid": 1.056, "that hybrid with spin–orbit coupling": 0.999}, "structure_before_relaxing_A": {"symbols": ["O", "O", "O", "O", "O", "O", "O", "O", "O", "O", "O", "O", "Sb", "Sb", "Sb", "Sb", "Ag", "Ag", "Ag", "Ag"], "cell": [[5.524, 0.0, 0.0], [0.0, 5.524, 0.0], [0.0, 0.0, 7.805455]], "positions": [[1.2429, 1.5191, -0.195133], [4.0049, 1.2429, 0.195133], [1.5191, 4.2811, -0.195133], [4.2811, 4.0049, 0.195133], [0.276204, 0.0, 1.951364], [2.485796, 2.762, 1.951364], [1.5191, 1.2429, 4.097861], [4.2811, 1.5191, 3.707595], [1.2429, 4.0049, 4.097861], [4.0049, 4.2811, 3.707595], [-0.276204, 0.0, 5.854092], [3.038204, 2.762, 5.854092], [0.0, 0.0, 0.0], [2.762, 2.762, 0.0], [0.0, 0.0, 3.902728], [2.762, 2.762, 3.902728], [2.762, 0.0, 1.951364], [0.0, 2.762, 1.951364], [2.762, 0.0, 5.854092], [0.0, 2.762, 5.854092]]}, "structure_after_relaxing_A": {"symbols": ["O", "O", "O", "O", "O", "O", "O", "O", "O", "O", "O", "O", "Sb", "Sb", "Sb", "Sb", "Ag", "Ag", "Ag", "Ag"], "cell": [[5.524, 0.0, 0.0], [0.0, 5.524, 0.0], [0.0, 0.032495, 7.805707]], "positions": [[1.16808, 1.625735, 7.500902], [3.93008, 1.16876, 0.304805], [1.59392, 4.387735, 7.500902], [4.35592, 3.93076, 0.304805], [0.431335, 0.008124, 1.951427], [2.330665, 2.770124, 1.951427], [1.59392, 1.185007, 4.207658], [4.35592, 1.609488, 3.598049], [1.16808, 3.947007, 4.207658], [3.93008, 4.371488, 3.598049], [5.092665, 0.024371, 5.85428], [3.193335, 2.786371, 5.85428], [0.0, 0.0, -0.0], [2.762, 2.762, 0.0], [0.0, 0.016247, 3.902853], [2.762, 2.778247, 3.902853], [2.759976, 0.008124, 1.951427], [0.002024, 2.770124, 1.951427], [2.764024, 0.024371, 5.85428], [-0.002024, 2.786371, 5.85428]]}}], "superlattice": {"thicknesses_A": {"AgSbO₃": 21.5, "SrTiO₃": 25.4}, "atoms_held": [1, 3, 6, 8, 11, 14, 17, 20, 23, 26, 29, 31, 34, 36, 39, 42, 45, 48, 51, 53, 56, 59, 63, 66, 70, 73, 76, 79, 82, 85, 89, 92, 95, 98, 102, 105, 108, 111, 115, 118], "structure_before_relaxing_A": {"symbols": ["O", "O", "O", "O", "O", "O", "O", "O", "O", "O", "O", "O", "O", "O", "O", "O", "O", "O", "O", "O", "O", "O", "O", "O", "O", "O", "O", "O", "O", "O", "O", "O", "O", "Sb", "Sb", "Sb", "Sb", "Sb", "Sb", "Sb", "Sb", "Sb", "Sb", "Sb", "Ag", "Ag", "Ag", "Ag", "Ag", "Ag", "Ag", "Ag", "Ag", "Ag", "Ag", "O", "O", "O", "O", "O", "O", "O", "O", "O", "O", "O", "O", "O", "O", "O", "O", "O", "O", "O", "O", "O", "O", "O", "O", "O", "O", "O", "O", "O", "O", "O", "O", "O", "O", "O", "O", "O", "O", "O", "Ti", "Ti", "Ti", "Ti", "Ti", "Ti", "Ti", "Ti", "Ti", "Ti", "Ti", "Ti", "Ti", "Sr", "Sr", "Sr", "Sr", "Sr", "Sr", "Sr", "Sr", "Sr", "Sr", "Sr", "Sr", "Sr"], "cell": [[5.524, 0.0, 0.0], [0.0, 5.524, 0.0], [0.0, 0.089361, 46.837138]], "positions": [[1.16808, 1.682601, 46.532333], [1.16808, 1.625735, 7.500902], [1.16808, 1.65823, 15.306609], [3.93008, 1.201255, 8.110512], [3.93008, 1.23375, 15.916219], [1.59392, 4.444601, 46.532333], [1.59392, 4.387735, 7.500902], [1.59392, 4.42023, 15.306609], [4.35592, 3.963255, 8.110512], [4.35592, 3.99575, 15.916219], [0.431335, 0.008124, 1.951427], [0.431335, 0.040619, 9.757134], [0.431335, 0.073114, 17.562841], [2.330665, 2.770124, 1.951427], [2.330665, 2.802619, 9.757134], [2.330665, 2.835114, 17.562841], [1.59392, 1.185007, 4.207658], [1.59392, 1.217502, 12.013365], [1.59392, 1.249997, 19.819072], [4.35592, 1.609488, 3.598049], [4.35592, 1.641983, 11.403756], [4.35592, 1.674478, 19.209463], [1.16808, 3.947007, 4.207658], [1.16808, 3.979502, 12.013365], [1.16808, 4.011997, 19.819072], [3.93008, 4.371488, 3.598049], [3.93008, 4.403983, 11.403756], [3.93008, 4.436478, 19.209463], [5.092665, 0.024371, 5.85428], [5.092665, 0.056866, 13.659987], [3.193335, 2.786371, 5.85428], [3.193335, 2.818866, 13.659987], [3.193335, 2.851361, 21.465694], [0.0, 0.0, 0.0], [0.0, 0.032495, 7.805707], [0.0, 0.06499, 15.611414], [2.762, 2.794495, 7.805707], [2.762, 2.82699, 15.611414], [0.0, 0.016247, 3.902853], [0.0, 0.048742, 11.70856], [0.0, 0.081237, 19.514267], [2.762, 2.778247, 3.902853], [2.762, 2.810742, 11.70856], [2.762, 2.843237, 19.514267], [2.759976, 0.008124, 1.951427], [2.759976, 0.040619, 9.757134], [2.759976, 0.073114, 17.562841], [0.002024, 2.770124, 1.951427], [0.002024, 2.802619, 9.757134], [0.002024, 2.835114, 17.562841], [2.764024, 0.024371, 5.85428], [2.764024, 0.056866, 13.659987], [5.521976, 2.786371, 5.85428], [5.521976, 2.818866, 13.659987], [5.521976, 2.851361, 21.465694], [1.380011, 1.471393, 23.32914], [1.380011, 1.471393, 31.135738], [1.380011, 1.471393, 38.942336], [4.142011, 1.469329, 23.505547], [4.142011, 1.469329, 31.312145], [4.142011, 1.469329, 39.118743], [4.142011, 1.379968, 0.088204], [1.381989, 4.233393, 23.32914], [1.381989, 4.233393, 31.135738], [1.381989, 4.233393, 38.942336], [4.143989, 4.231329, 23.505547], [4.143989, 4.231329, 31.312145], [4.143989, 4.231329, 39.118743], [4.143989, 4.141968, 0.088204], [0.123908, 0.089657, 25.368993], [0.123908, 0.089657, 33.175591], [0.123908, 0.089657, 40.982189], [2.638092, 2.851657, 25.368993], [2.638092, 2.851657, 33.175591], [2.638092, 2.851657, 40.982189], [1.380011, 1.471393, 27.408846], [1.380011, 1.471393, 35.215444], [1.380011, 1.471393, 43.022042], [4.142011, 1.469329, 27.232438], [4.142011, 1.469329, 35.039036], [4.142011, 1.469329, 42.845634], [1.381989, 4.233393, 27.408846], [1.381989, 4.233393, 35.215444], [1.381989, 4.233393, 43.022042], [4.143989, 4.231329, 27.232438], [4.143989, 4.231329, 35.039036], [4.143989, 4.231329, 42.845634], [5.400092, 0.089065, 21.465694], [5.400092, 0.089065, 29.272292], [5.400092, 0.089065, 37.07889], [5.400092, 0.089065, 44.885488], [2.885908, 2.851065, 29.272292], [2.885908, 2.851065, 37.07889], [2.885908, 2.851065, 44.885488], [0.0, 0.089361, 23.417343], [0.0, 0.089361, 31.223941], [0.0, 0.089361, 39.030539], [2.762, 2.851361, 23.417343], [2.762, 2.851361, 31.223941], [2.762, 2.851361, 39.030539], [2.762, 2.762, -0.0], [0.0, 0.089361, 27.320642], [0.0, 0.089361, 35.12724], [0.0, 0.089361, 42.933838], [2.762, 2.851361, 27.320642], [2.762, 2.851361, 35.12724], [2.762, 2.851361, 42.933838], [2.764419, 0.089044, 25.368993], [2.764419, 0.089044, 33.175591], [2.764419, 0.089044, 40.982189], [5.521581, 2.851044, 25.368993], [5.521581, 2.851044, 33.175591], [5.521581, 2.851044, 40.982189], [2.759581, 0.089678, 21.465694], [2.759581, 0.089678, 29.272292], [2.759581, 0.089678, 37.07889], [2.759581, 0.089678, 44.885488], [0.002419, 2.851678, 29.272292], [0.002419, 2.851678, 37.07889], [0.002419, 2.851678, 44.885488]]}, "structure_after_relaxing_A": {"symbols": ["O", "O", "O", "O", "O", "O", "O", "O", "O", "O", "O", "O", "O", "O", "O", "O", "O", "O", "O", "O", "O", "O", "O", "O", "O", "O", "O", "O", "O", "O", "O", "O", "O", "Sb", "Sb", "Sb", "Sb", "Sb", "Sb", "Sb", "Sb", "Sb", "Sb", "Sb", "Ag", "Ag", "Ag", "Ag", "Ag", "Ag", "Ag", "Ag", "Ag", "Ag", "Ag", "O", "O", "O", "O", "O", "O", "O", "O", "O", "O", "O", "O", "O", "O", "O", "O", "O", "O", "O", "O", "O", "O", "O", "O", "O", "O", "O", "O", "O", "O", "O", "O", "O", "O", "O", "O", "O", "O", "O", "Ti", "Ti", "Ti", "Ti", "Ti", "Ti", "Ti", "Ti", "Ti", "Ti", "Ti", "Ti", "Ti", "Sr", "Sr", "Sr", "Sr", "Sr", "Sr", "Sr", "Sr", "Sr", "Sr", "Sr", "Sr", "Sr"], "cell": [[5.524, 0.0, 0.0], [0.0, 5.524, 0.0], [0.0, 0.089361, 46.837138]], "positions": [[1.313143, 1.527082, 46.569888], [1.16808, 1.625735, 7.500902], [1.155318, 1.672492, 15.343272], [3.93008, 1.201255, 8.110512], [3.919564, 1.228819, 15.92558], [1.474745, 4.284614, 46.571709], [1.59392, 4.387735, 7.500902], [1.596494, 4.427695, 15.29166], [4.35592, 3.963255, 8.110512], [4.367191, 3.986129, 15.890126], [0.42589, -0.041798, 1.978166], [0.431335, 0.040619, 9.757134], [0.403911, 0.004365, 17.558675], [2.414096, 2.747508, 1.959415], [2.330665, 2.802619, 9.757134], [2.35939, 2.927242, 17.559793], [1.604229, 1.177157, 4.200748], [1.59392, 1.217502, 12.013365], [1.656156, 1.219842, 19.697153], [4.378276, 1.625765, 3.586881], [4.35592, 1.641983, 11.403756], [4.390908, 1.713913, 19.197467], [1.15571, 3.938674, 4.204694], [1.16808, 3.979502, 12.013365], [1.189006, 4.034853, 19.883424], [3.916287, 4.39216, 3.593362], [3.93008, 4.403983, 11.403756], [3.874351, 4.521368, 19.373588], [5.08937, 0.02773, 5.859849], [5.092665, 0.056866, 13.659987], [3.194388, 2.786753, 5.852978], [3.193335, 2.818866, 13.659987], [3.062556, 2.813762, 21.442071], [0.018173, -0.015076, 0.04513], [0.0, 0.032495, 7.805707], [-0.002514, 0.064414, 15.607739], [2.762, 2.794495, 7.805707], [2.764171, 2.833802, 15.607394], [0.00053, 0.018749, 3.915837], [0.0, 0.048742, 11.70856], [0.016258, 0.098492, 19.507232], [2.761165, 2.78287, 3.901163], [2.762, 2.810742, 11.70856], [2.772738, 2.847739, 19.506079], [2.804902, 0.047312, 1.879871], [2.759976, 0.040619, 9.757134], [2.766111, 0.073347, 17.561256], [0.001746, 2.783874, 1.882375], [0.002024, 2.802619, 9.757134], [0.015939, 2.852355, 17.561912], [2.75976, 0.020597, 5.850896], [2.764024, 0.056866, 13.659987], [5.523488, 2.781015, 5.851289], [5.521976, 2.818866, 13.659987], [5.532815, 2.810359, 21.649151], [1.383551, 1.494535, 23.37038], [1.380011, 1.471393, 31.135738], [1.394618, 1.43653, 38.933873], [4.090663, 1.445961, 23.625951], [4.142011, 1.469329, 31.312145], [4.161812, 1.47185, 39.124092], [4.036888, 1.247465, 0.116978], [1.393894, 4.280893, 23.346991], [1.381989, 4.233393, 31.135738], [1.357535, 4.203428, 38.937024], [4.129275, 4.266033, 23.570667], [4.143989, 4.231329, 31.312145], [4.125531, 4.239778, 39.126929], [4.262736, 3.993244, 0.121559], [0.149532, 0.088316, 25.378776], [0.123908, 0.089657, 33.175591], [0.143802, 0.07587, 40.988878], [2.614543, 2.889463, 25.380794], [2.638092, 2.851657, 33.175591], [2.619089, 2.830417, 40.974182], [1.368451, 1.503776, 27.420216], [1.380011, 1.471393, 35.215444], [1.382386, 1.438721, 43.03888], [4.129443, 1.471453, 27.22576], [4.142011, 1.469329, 35.039036], [4.1533, 1.454337, 42.815651], [1.402988, 4.267657, 27.440824], [1.381989, 4.233393, 35.215444], [1.372263, 4.205403, 43.035477], [4.166454, 4.230864, 27.241335], [4.143989, 4.231329, 35.039036], [4.13561, 4.219951, 42.808235], [5.300136, 0.217233, 21.444178], [5.394786, 0.102377, 29.277943], [5.400092, 0.089065, 37.07889], [5.316737, 0.054096, 44.896852], [2.893715, 2.852068, 29.277899], [2.885908, 2.851065, 37.07889], [2.943887, 2.830515, 44.881344], [-0.008506, 0.004106, 23.445712], [0.0, 0.089361, 31.223941], [0.007273, 0.120173, 39.009242], [2.766791, 2.755825, 23.452102], [2.762, 2.851361, 31.223941], [2.76475, 2.882672, 39.047309], [2.739101, 2.763329, 0.08497], [-0.003546, 0.030525, 27.327812], [0.0, 0.089361, 35.12724], [0.004614, 0.134007, 42.892829], [2.754214, 2.795197, 27.329082], [2.762, 2.851361, 35.12724], [2.772681, 2.900322, 42.971706], [2.754552, 0.034695, 25.402678], [2.764419, 0.089044, 33.175591], [2.769588, 0.119755, 40.972088], [5.519363, 2.797879, 25.353954], [5.521581, 2.851044, 33.175591], [5.526116, 2.87996, 40.972107], [2.760084, 0.01816, 21.634642], [2.760471, 0.073884, 29.282063], [2.759581, 0.089678, 37.07889], [2.764288, 0.130902, 44.843103], [-0.001129, 2.83398, 29.274809], [0.002419, 2.851678, 37.07889], [-0.004954, 2.8749, 44.845957]]}}, "run_times": ["r²SCAN relaxation of a strained layer in the DFT code, 2 runs (20 atoms): 23 to 38 s each on 16 vCPUs (AMD EPYC).", "r²SCAN bands and permittivity of a strained layer in the DFT code (20 atoms): 263 s on 16 vCPUs (AMD EPYC).", "r²SCAN, HSE06, dielectric-dependent hybrid and spin–orbit levels of a strained layer in the DFT code, 2 runs (20 atoms): 81 to 164 s each on 16 vCPUs (AMD EPYC, Intel Xeon).", "r²SCAN relaxation of a strained layer in the DFT code, 2 runs (20 atoms): 33 to 54 s each on 16 vCPUs (AMD EPYC, Intel Xeon).", "r²SCAN bands and permittivity of a strained layer in the DFT code (20 atoms): 142 s on 16 vCPUs (AMD EPYC).", "r²SCAN relaxation of the superlattice (120 atoms): 289 s on 16 vCPUs (AMD EPYC)."]}